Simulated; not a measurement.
{"formula": "Tl3Bi2NpTe6", "space_group": "C2/m", "property": "relaxed structure and formation energy", "method": {"name": "r²SCAN+rVV10", "program": "dft", "known_error": "On compounds of Pa to Cm in our tests, with or without rVV10, it missed over 50 measured formation enthalpies by 0.07 to 0.08 eV per atom and 147 volumes by 2.2% on average."}, "notes": ["A learned potential took the relaxation's first steps, and DFT finished it. No distortion of lower symmetry was looked for, except any that an order of spins or orbitals brings, so the crystal may be unstable against one.", "The values with spin–orbit coupling rest on a further run, with no atom moved and the spins started along c. All the others leave it out. With Pa to Cm we haven't tested the coupling's effect on the formation energy against measurement, and it can differ much between functionals and between programs.", "The hull is built from a list of measured and predicted phases of these elements, in the same method. Most of those were relaxed by a learned potential and then loosely by DFT, which in a few left the potential's cell as it was.", "In our tests the cohesive energies of Th to Cm missed by up to 1 eV per atom.", "Without spin–orbit coupling, which lowers free atoms of Tl, Pb, Bi and Po, the cohesive energy is too high.", "A label such as Tl1 counts that element's sites, in the structure's order.", "Our list of phases has no other structure of this formula, so none was compared.", "A partly filled 5f shell has several states in r²SCAN, and a calculation can end in one that is up to 0.1 eV per atom above the lowest, with another gap and another ranking of the magnetic orders.", "The moments on neptunium are the spins alone, without the orbital moment, which opposes the spin and is usually as large or larger. The real moments on neptunium, and their order, may be quite different, or they may vanish.", "Neptunium has no stable isotope, so this crystal is radioactive.", "Its gap is called direct or indirect in the zone of the magnetic cell, which is twice as large as the crystal's primitive cell and folds its bands.", "Its band edges weren't searched for again with spin–orbit coupling, so its gap with that may be too wide. Its two gaps alone don't show whether spin–orbit coupling has inverted the bands.", "With moments on an open 5f shell, the gap in r²SCAN+rVV10 was typically one to two thirds of HSE06's in our tests, both without spin–orbit coupling, which may narrow them.", "With spin–orbit coupling a gap in r²SCAN+rVV10 is usually too narrow, unless the bands are inverted, so it needn't be nearer the real one than the gap without.", "r²SCAN+rVV10 can choose the wrong magnetic order, or give one to a crystal that really has none."], "caution": "Some of these results are doubtful; see the notes after them.", "structure": {"cell": {"a": 7.819, "b": 13.542, "c": 8.391, "beta": 108.13}, "sites": [["Tl", "2a", 0, 0, 0], ["Tl", "4g", 0, 0.3345, 0], ["Bi", "4h", 0, 0.1663, 0.5], ["Np", "2d", 0, 0.5, 0.5], ["Te", "4i", 0.2396, 0, 0.7223], ["Te", "8j", 0.2423, 0.3328, 0.7246]], "relaxed_in": "r²SCAN+rVV10", "before_relaxation": {"source": "a calculated one from the Alexandria database", "space_group": "C2/m", "cell": {"a": 7.878, "b": 13.637, "c": 8.511, "beta": 107.96}, "sites": [["Tl", "2a", 0, 0, 0], ["Tl", "4g", 0, 0.3327, 0], ["Bi", "4h", 0, 0.1661, 0.5], ["Np", "2d", 0, 0.5, 0.5], ["Te", "4i", 0.2427, 0, 0.7199], ["Te", "8j", 0.2388, 0.3346, 0.7205]]}}, "values": {"formation_energy_eV_per_atom": -0.561, "energy_above_hull_meV_per_atom": 8, "cohesive_energy_eV_per_atom": 3.24, "band_gap_eV": 0.75, "gap_is_direct": false, "least_direct_gap_eV": 0.92, "density_g_per_cm3": 8.0, "volume_Å3_per_atom": 35.18, "magnetic_order": "antiferromagnetic", "kind_of_order_is_decided_in_this_method": false, "net_moment_μB_per_formula_unit": 0.0, "formation_energy_with_spin_orbit_eV_per_atom": -0.474, "band_gap_with_spin_orbit_eV": 0.14, "dimensions_of_bonding": 3, "is_polar": false, "nearest_neighbours_Å": {"Bi–Te": 3.14, "Np–Te": 3.16, "Tl–Te": 3.41}, "neighbours": {"Tl1": "6 Te at 3.41 Å [TlTe₆ octahedron, angles 83 to 97°]", "Tl2": "6 Te at 3.41 Å [TlTe₆ octahedron, angles 83 to 98°]", "Bi": "6 Te (2 at 3.14 and 4 at 3.16 Å) [BiTe₆ octahedron]", "Np": "6 Te (2 at 3.16 and 4 at 3.17 Å) [NpTe₆ octahedron]", "Te1": "2 Bi at 3.14 Å, 1 Np at 3.16 Å and 3 Tl at 3.41 Å", "Te2": "2 Bi at 3.16 Å, 1 Np at 3.17 Å and 3 Tl at 3.41 Å"}, "lowest_mixture_of_other_formulas": [{"formula": "TlBiTe2", "space_group": "R-3m", "share_of_atoms": 0.667, "formation_energy_eV_per_atom": -0.345, "structure_is_from": "the Materials Project"}, {"formula": "TlNpTe2", "space_group": "R-3m", "share_of_atoms": 0.333, "formation_energy_eV_per_atom": -1.017, "structure_is_from": "OQMD"}], "energy_above_that_mixture_meV_per_atom": 8}, "notes_on_the_results": {"notes": ["Through its 6 Te, each Tl shares edges with 6 Tl, 4 Bi and 2 Np, and corners with 4 Bi and 2 Np. Through its 6 Te, Bi shares edges with 6 Tl, 3 Bi and 3 Np, and corners with 6 Tl. Through its 6 Te, Np shares edges with 6 Tl and 6 Bi, and corners with 6 Tl.", "The formation energy is relative to hcp Tl, rhombohedral Bi, α-Np and trigonal Te.", "Its orders lie further apart than couplings of spins could put them, mostly by their fillings of the 5f orbitals, so the order is in doubt."]}, "run_times": {"relaxation_and_ground_state": ["The learned potential PET-OMat, first guess at the structure, which DFT may not use (12 atoms): 8 s on 4 vCPUs (Intel Xeon).", "r²SCAN+rVV10 single point (12 atoms, 3×3×3 k-mesh, spin-polarised): 4.5 min on 4 vCPUs (Intel Xeon).", "r²SCAN+rVV10 single point, 10 runs (spin-polarised): from 19 s (12 atoms, 60 k-points, light settings) to 4.9 min (24 atoms, 32 k-points, light settings) on 16 vCPUs, summing to 16 min.", "r²SCAN+rVV10 relaxation, 2 runs (12 atoms, spin-polarised): 3.7 min (45 k-points, 7 steps) and 5.2 min (100 k-points, 4 steps) on 16 vCPUs (Intel Xeon).", "r²SCAN+rVV10 relaxation (24 atoms, 60 k-points, spin-polarised, 3 steps): 13 min on 32 vCPUs (AMD EPYC).", "r²SCAN+rVV10 relaxation, with its SCF unconverged (24 atoms, 60 k-points, spin-polarised): 7.9 min on 16 vCPUs (Intel Xeon).", "r²SCAN+rVV10 single point with band energies, with its SCF unconverged, 3 runs (24 atoms, 60 k-points, spin-polarised): from 13 min (bands at 45 k-points) to 18 min (bands at 15 k-points) on 16 vCPUs (Intel Xeon), summing to 46 min.", "r²SCAN+rVV10 single point with band energies, 4 runs (24 atoms, spin-polarised): from 6.7 min (60 k-points, bands at 45 k-points) to 12 min (60 k-points, bands at 107 k-points) on 16 vCPUs (Intel Xeon), summing to 34 min.", "r²SCAN+rVV10+SOC single point with band energies (24 atoms, 18 k-points, bands at 11 k-points): 54 min on 32 vCPUs (Intel Xeon).", "Together these used 66 vCPU-hours."]}}